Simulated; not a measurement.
{"formula": "Zr2SnC", "space_group": "P6_3/mmc", "property": "relaxed structure and ground state", "method": {"name": "r²SCAN", "program": "VASP 6.6.1", "in_general": "The crystal is relaxed with density functional theory in VASP, a plane-wave PAW code, using r²SCAN, a meta-GGA functional, with spin. DFT starts from a learned potential's guess (PET-MAD or PET-OMat) where that lies near the starting structure, and from the starting structure too where the guess goes far. A few collinear magnetic orders are tried wherever a moment survives, and the relaxation keeps the starting symmetry unless such an order lowers it. All this is at 0 K, for perfectly ordered crystals, without zero-point energy, spin–orbit coupling, a Hubbard U or long-range dispersion forces. VASP gives the energies, forces and stresses, and our own optimiser moves the atoms and the cell, with the stress corrected for the finite cutoff.", "caveats": ["Grey tin, the reference for Sn, really lies about 0.02 eV per atom below white tin, the metal (Mehl et al., arXiv:2010.07168), and r²SCAN makes that 0.13. So a metal's formation energy can be about 0.1 eV too high for each Sn atom, as our fit to measured intermetallics also finds, with a wide scatter. That changes its energy above competing phases only as far as elemental Sn is one of those competing phases."]}, "notes": ["Grey tin, the reference for Sn, really lies about 0.02 eV per atom below white tin, the metal (Mehl et al., arXiv:2010.07168), and r²SCAN makes that 0.13. So a metal's formation energy can be about 0.1 eV too high for each Sn atom, as our fit to measured intermetallics also finds, with a wide scatter. That changes its energy above competing phases only as far as elemental Sn is one of those competing phases."], "values": {"volume_Å3_per_atom": 18.07, "density_g_per_cm3": 7.19, "formation_energy_eV_per_atom": -0.879, "cohesive_energy_eV_per_atom": 6.43, "band_gap_eV": 0.0, "magnetic_order": "none"}, "structure": {"cell": {"a": 3.381, "c": 14.61}, "sites": [["Zr", "4f", "1/3", "2/3", 0.5853], ["Sn", "2c", "1/3", "2/3", 0.25], ["C", "2a", 0, 0, 0]], "relaxed_in": "r²SCAN", "starting_structure": "a calculated one from the Materials Project", "before_relaxation": {"space_group": "P6_3/mmc", "cell": {"a": 3.377, "c": 14.655}, "sites": [["Zr", "4f", "1/3", "2/3", 0.5849], ["Sn", "2c", "1/3", "2/3", 0.25], ["C", "2a", 0, 0, 0]]}}, "notes_on_the_results": {"notes": ["Relaxed Zr₂SnC: space group P6_3/mmc, 8 atoms in the primitive cell, 18.07 Å³ per atom, 7.19 g/cm³", "Neighbours: Zr has 3 C at 2.32 Å, 3 Sn at 3.10 Å and 9 Zr (3 at 3.16 and 6 at 3.38 Å). Sn has 6 Zr at 3.10 Å and 6 Sn at 3.38 Å [anticuboctahedron]. C has 6 Zr at 2.32 Å [CZr₆ octahedron, angles 86 to 94°].", "Formation energy: −0.879 eV per atom, from ω-Zr (space group P6/mmm, lower in r²SCAN than its usual form), grey Sn (space group Fd-3m) and graphite (space group P6_3/mmc).", "Magnetism: no moments. No lower state came from starting with parallel spins.", "Band gap (r²SCAN): none, so it is a metal. The density of states at the Fermi level, averaged over about 0.1 eV, is 0.37 per eV per atom."]}, "run_times": {"this_calculation": ["VASP, r²SCAN single point, 4 runs (8 atoms): from 63 s (300 k-points, light settings) to 2.7 min (300 k-points, spin-polarised, light settings) on 4 vCPUs, summing to 8.5 min.", "The learned potential PET-OMat, finite-difference Hessian to precondition DFT's relaxation, 2 runs (8 atoms): 8 to 9 s each on 4 vCPUs (Intel Xeon).", "VASP, r²SCAN relaxation (8 atoms, 162 k-points, 3 steps): 6.3 min on 4 vCPUs (AMD EPYC).", "VASP, r²SCAN relaxation (8 atoms, 432 k-points, 2 steps): 2.4 min on 16 vCPUs (AMD EPYC).", "VASP, r²SCAN single point with band energies (8 atoms, 432 k-points, bands at 96 k-points): 2.6 min on 16 vCPUs (AMD EPYC).", "Together these used 2.3 vCPU-hours."]}}